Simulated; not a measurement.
{"formula": "Mg2ZrIr", "space_group": "F-43m", "property": "Mössbauer parameters", "of": {"nucleus": "193Ir"}, "method": {"name": "r²SCAN", "program": "dft", "known_error": "In our tests its isomer shifts missed 7 measured ones by 0.12 mm/s on average, of a range of 2.5, but none was in an alloy."}, "notes": ["The parameters are for atoms at rest. They are calculated with harder PAW data than usual. Velocities are for the γ ray of 73 keV.", "The hyperfine field rests on the calculated magnetic order, leaves out its orbital and dipolar parts, which can be as large, and isn't given as a value. It has hardly been tested at this nucleus, and may be several times off.", "The isomer shift is against Ir metal, from the density at the nucleus by a straight line that is fitted to the measured shifts of 7 sites. So few sites make the known error itself unsure, and five of them are complex ions, which we calculated in salts of our own choice.", "The values leave out spin–orbit coupling."], "caution": "The crystal's structure or ground state is in some doubt; see the notes after the results.", "values": {"sites": {"Ir": {"isomer_shift_mm_per_s": 1.26, "quadrupole_splitting_mm_per_s": 0, "contact_hyperfine_field_T": null}}}, "structure": {"cell": {"a": 6.577}, "sites": [["Mg", "4a", 0, 0, 0], ["Mg", "4c", 0.25, 0.25, 0.25], ["Zr", "4b", 0.5, 0.5, 0.5], ["Ir", "4d", 0.75, 0.75, 0.75]], "relaxed_in": "r²SCAN", "starting_structure": "a calculated one from the Open Quantum Materials Database"}, "ground_state": {"method": "r²SCAN", "program": "dft", "energy_above_hull_meV_per_atom": 87, "magnetic_order": "ferromagnetic", "kind_of_order_is_decided_in_this_method": false}, "notes_on_the_results": {"notes": ["At Ir the calculation gives a contact hyperfine field of −8.4 T, counted as positive along the crystal's net spin moment.", "By Löwdin's projections, Ir's d orbitals hold 8.25 electrons. These counts move charge from anions to cations, so they compare only between sites with like neighbours, and to about 0.03 electron.", "The remaining notes are on the crystal's structure and ground state.", "The magnetic order is undecided, since the lowest states are too close to rank with confidence. DFT often gives a metal weak moments that the real one lacks, so this one's may not be real.", "The moments vanish in a run with spin–orbit coupling, so the magnetic order that is given may exist only without it."]}, "run_times": {"this_property": ["r²SCAN single point with electric field gradients (4 atoms, 24×24×24 k-mesh, spin-polarised, 800 eV cutoff): 80 s on 16 vCPUs (AMD EPYC).", "r²SCAN single point with electric field gradients (4 atoms, 18×18×18 k-mesh, spin-polarised, 800 eV cutoff): 3.1 min on 4 vCPUs (Intel Xeon).", "r²SCAN single point (4 atoms, 14×14×14 k-mesh, spin-polarised): 65 s on 4 vCPUs (Intel Xeon).", "Together these used 38 vCPU-minutes."]}}